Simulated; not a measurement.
{"series": "The residual resistivity of NiSi2 (fluorite) with vacancies on sites of Ni", "what_changes": "their number", "about": "These values are gathered from the members' own records, and the series may have further members that aren't given here. A pair of members is compared in the methods that have both. The methods disagree on it if two put it in opposite orders, each by more than any stated margin, and it's otherwise too close to tell if one is within that margin. Signs are counted likewise. A percentage is null where the mean size is within the margin. Agreement between methods doesn't show that they're right.", "quantities": [{"quantity": "the residual resistivity, in µΩ·cm", "methods_and_checks": ["The Kubo–Greenwood formula on plane-wave DFT in VASP, with our own extrapolation from an added scattering rate η to none, in three random supercells of about 200 sites, with their atoms at rest after relaxations by a learned potential and then PBEsol. The cells' scatter leaves a value unsure by several per cent or more, in all the methods alike, so close members' order is unsure. We didn't calculate whether a crystal would hold so much disorder. We compared about 680 of our results with about 3 defects for each 100 sites, in PBEsol, with the dilute limit by another method and program, which they needn't match exactly. In hosts with ample carriers, about 530 defects with no spin gave a median of 0.99 times that limit, with four fifths between 0.78 and 1.22 times, and all between 0.3 and 2.5. Another 70 weak scatterers, whose limit is under 5 µΩ·cm, gave 0.8 to 2.3 times, and 34 that were run with spin 0.2 to 1.9. In semimetals and other hosts with few carriers, 46 gave 0.1 to 3.3 times. That leaves out the cases that we call unresolved and ten whose guests lay in another place, and no larger amount was compared. The functionals share these errors, so their spread is no bound on them. This method narrowly passed its lab check on crystals. r²SCAN (or PBEsol, for three with moments) was off by a factor of 1.32 on average, where our limit for passing is 1.35, against the measured residual resistivities of 21 crystals with 2 to 26% of vacancies or solutes. It gave 0.6 to 1.3 times the measured value, but 3.5 times for one nitride whose perfect crystal is unstable. It put in the right order all ten pairs that differ only in amount, and whose measured values differ by over 20%. None had interstitials or exchanged atoms, and none was of NiAl, TiN, Ru, Mo, Rh or Ir."], "members": [{"member": "2.9 for each 100 of all its sites, which is 9% of its Ni sites", "r²SCAN": 30.4, "PBEsol": 28.0, "LDA": 27.7}, {"member": "5.8 for each 100 of all its sites, which is 17% of its Ni sites", "r²SCAN": 48.5, "PBEsol": 46.3, "LDA": 45.8}, {"member": "12.1 for each 100 of all its sites, which is 36% of its Ni sites", "r²SCAN": 78.9, "PBEsol": 71.3, "LDA": 70.5}], "agreement": {"margin": 2.0, "all methods": {"on_each_member's_sign": {"agree": 3, "disagree": 0}, "on_each_pair's_order": {"agree": 3, "disagree": 0}}, "PBEsol against r²SCAN": {"on_each_member's_sign": {"agree": 3, "disagree": 0}, "on_each_pair's_order": {"agree": 3, "disagree": 0}, "mean_difference": -4.07, "mean_absolute_difference_as_percent_of_the_mean_size": 7.7, "mean_absolute_difference_in_changes_between_members_as_percent_of_their_mean_size": 11.1}, "LDA against r²SCAN": {"on_each_member's_sign": {"agree": 3, "disagree": 0}, "on_each_pair's_order": {"agree": 3, "disagree": 0}, "mean_difference": -4.6, "mean_absolute_difference_as_percent_of_the_mean_size": 8.7, "mean_absolute_difference_in_changes_between_members_as_percent_of_their_mean_size": 11.8}}}]}